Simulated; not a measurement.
{"material": "amorphous SiO₂/largely crystalline HfO₂ with an oxide layer of 50% Ba and 50% Ta", "family": "dipole layers between amorphous silica and largely crystalline hafnia", "design": {"dopant": "Ta", "codopant": "Ba", "share": 50}, "added_cations_1e14_per_cm2": {"Ba": 3.63, "Ta": 3.63}, "method": "Learned potentials made this structure. NEP89 quenched the two films, and PET-MAD relaxed them, and then, with every mass set to 25 u, melted the middle of the stack at 5000 K, held it at 3200 K for 4.5 ps, cooled it to 1400 K in 9 ps and then to 100 K, and relaxed it. r²SCAN at 500 eV (PAW, Γ point, dipole correction) then relaxed it for up to 12 steps, towards 0.12 eV/Å. Atoms tagged 0 stayed where the potentials put them, and those tagged 2 moved as one body. The undoped stacks' and crystalline oxides' values were calculated beforehand in the DFT code, with the same PAW files. A threshold shift is the vacuum step of a blank, which is the same stack with a layer of HfO₂, less this stack's.", "check_against_measurements": "This method missed its check: for six elements, differences between mean shifts were 0.32 V off, where 0.25 was allowed and predicting no change gives 0.44. That supports a large change's direction, and not its size. The other quantities are unchecked. No measured shift was compared for Ba.", "limits": "There is no silicon channel, gate metal or fixed charge, and the layer was put at the interface by hand. The potentials have no explicit long-range electrostatics. PET-MAD's energies favour large dipoles more than r²SCAN's do, so it probably exaggerates differences between layers. The slab's free faces can set its gap. The melt's height is fixed by an assumed volume for each oxide, which the added thickness mostly repeats.", "note": "This is one small glass. Its step scatters from glass to glass by 0.6 to 1.2 V, depending on the layer, so only the mean of many is a prediction. A state's shares are as the DFT code divides it among the atoms, and another division would give other shares.", "zero_of_the_shifts": "The blank only adds HfO₂ to HfO₂, which should shift nothing, yet its vacuum step lies 0.26 ± 0.05 V from that of the stack with no layer, for an unknown cause. So the zero of these shifts is unsure by about that much, and those from the blank were mostly more negative than the measured ones.", "threshold_shift_of_all_cells_V": {"mean": -0.731, "standard_error": 0.082, "cells": 128, "mean_from_the_stack_with_no_layer": -0.466}, "r2SCAN": {"vacuum_step_hafnia_less_silica_eV": -0.921, "slab_gap_eV": 4.257, "highest_filled_state_shares": {"O": 0.93, "Si": 0.01, "Hf": 0.03, "Ba": 0.02, "Ta": 0.0}, "lowest_empty_state_shares": {"O": 0.36, "Si": 0.02, "Hf": 0.02, "Ba": 0.01, "Ta": 0.6}, "threshold_shift_V": -0.739, "largest_force_left_eV_per_angstrom": 0.107, "dopants": {"Ba": {"effective_coordination_number": 4.14, "oxygen_bond_angstrom": 2.615, "share_of_its_oxygens_on_Si": 0.23, "share_of_its_oxygens_on_Hf": 0.46}, "Ta": {"effective_coordination_number": 5.39, "oxygen_bond_angstrom": 1.97, "share_of_its_oxygens_on_Si": 0.1, "share_of_its_oxygens_on_Hf": 0.6}}, "Si_O_Si_bridges": 46, "oxygens_on_one_Si": 4, "O_O_bonds": 0}, "structure_from_the_learned_potentials": {"cell_angstrom": [10.5, 10.5, 30.0], "elements": "O O O O O O Si O O O O Si O Si O O O O O O Si Si O O O Si O O Si Si O O Si O O O Si Si O O O Si O Si O Si O O O O O Si Si Si O O Si Si O Si O Si O Si O O O Si O O O Si O Hf Hf O O Hf O Hf Hf O O Hf O O Hf O O O O O Hf Hf Hf O O O O O O Hf O Hf O O O Hf O Hf O Hf Hf Hf O O Hf O O O O O O Hf O O O O O O O O Hf O O O Hf Hf O O Hf Hf O O O O Ba O O Ba Ta O O Ba O O Ta Ta O O Ta O Ba O O O", "tags": "0111001010010010101010111001010000101100101101000110011100100100110111011222112211222222211111112221222212221112211111212111122211211221212221111111111111111111111111", "positions_angstrom": [[5.513, 0.102, 5.666], [8.155, 0.131, 12.142], [0.064, 6.395, 12.402], [6.285, 7.068, 10.486], [1.048, 9.253, 6.43], [4.401, 6.578, 8.554], [4.343, 3.583, 9.79], [0.268, 1.223, 5.625], [5.692, 0.877, 12.675], [9.171, 1.807, 7.611], [7.974, 6.078, 5.497], [5.669, 2.501, 12.206], [6.774, 4.021, 6.475], [9.333, 6.546, 8.238], [5.335, 8.873, 17.385], [2.059, 8.61, 8.743], [9.737, 8.781, 11.285], [5.366, 3.629, 8.557], [9.594, 6.629, 9.852], [2.837, 3.448, 9.116], [5.145, 7.661, 9.492], [8.251, 4.642, 6.275], [4.256, 4.885, 10.793], [7.84, 6.522, 12.651], [6.013, 4.08, 17.116], [6.03, 10.327, 8.68], [4.247, 4.987, 6.512], [6.374, 10.466, 10.254], [10.263, 1.562, 8.763], [2.474, 8.71, 10.278], [8.074, 7.434, 7.684], [4.642, 2.486, 6.258], [9.298, 1.867, 5.991], [9.106, 3.44, 5.553], [0.167, 0.593, 12.318], [2.879, 0.58, 6.165], [6.573, 10.281, 11.86], [1.175, 5.065, 12.459], [4.71, 0.629, 8.139], [7.489, 8.835, 5.57], [1.912, 2.209, 11.246], [4.408, 0.924, 6.549], [1.532, 7.554, 10.909], [1.813, 0.784, 12.049], [7.22, 0.104, 7.626], [4.234, 5.031, 12.411], [5.75, 8.758, 8.443], [9.016, 5.047, 7.664], [2.831, 7.26, 6.609], [9.626, 0.58, 9.904], [2.161, 10.124, 10.946], [1.318, 0.357, 6.545], [1.547, 7.996, 7.336], [1.573, 3.313, 10.134], [0.341, 4.119, 13.413], [1.288, 4.712, 10.892], [7.268, 7.373, 6.25], [4.265, 6.544, 6.932], [6.327, 8.768, 12.465], [5.257, 3.793, 6.944], [1.049, 0.831, 8.082], [6.455, 7.132, 12.116], [5.643, 7.14, 6.29], [7.098, 10.354, 6.014], [4.892, 2.407, 10.753], [4.035, 8.351, 10.47], [0.276, 7.023, 7.618], [9.566, 10.393, 11.366], [5.195, 6.294, 12.799], [0.208, 2.976, 9.365], [8.124, 0.929, 5.353], [10.437, 7.362, 11.022], [3.88, 10.167, 19.151], [0.347, 2.001, 24.216], [0.347, 7.256, 24.215], [5.6, 3.154, 24.638], [6.454, 6.627, 16.206], [0.237, 0.343, 17.23], [9.101, 8.405, 24.639], [9.098, 9.84, 23.111], [0.302, 0.903, 20.528], [8.978, 6.571, 17.382], [2.092, 8.403, 24.641], [7.347, 7.257, 24.22], [7.346, 0.751, 22.63], [3.846, 0.751, 22.628], [2.097, 4.59, 23.118], [5.598, 8.405, 24.647], [9.098, 5.963, 24.588], [5.66, 4.89, 20.904], [3.938, 5.034, 18.968], [2.203, 4.865, 20.918], [8.798, 8.973, 19.142], [3.843, 6.33, 20.561], [9.067, 3.482, 19.319], [2.033, 7.436, 20.745], [7.35, 3.478, 22.823], [3.847, 6.002, 22.633], [0.35, 5.994, 22.635], [0.323, 4.639, 19.205], [0.349, 3.468, 22.826], [3.846, 7.253, 24.219], [5.594, 0.713, 24.585], [2.096, 9.838, 23.11], [0.272, 1.417, 15.634], [0.347, 8.718, 22.816], [2.1, 5.961, 24.589], [5.599, 4.594, 23.114], [5.595, 10.143, 20.988], [3.797, 1.104, 20.511], [7.164, 7.733, 19.014], [5.597, 9.842, 23.116], [9.101, 4.592, 23.117], [7.257, 1.042, 20.552], [8.914, 10.093, 20.923], [9.023, 4.849, 20.98], [2.309, 3.759, 19.109], [5.535, 2.195, 20.738], [2.095, 3.15, 24.646], [3.829, 7.668, 18.981], [3.848, 3.476, 22.829], [9.285, 4.085, 17.255], [0.001, 1.848, 18.654], [5.629, 3.63, 19.176], [0.256, 9.75, 19.297], [9.096, 0.711, 24.583], [3.848, 8.725, 22.83], [0.346, 0.744, 22.632], [8.207, 4.952, 15.001], [9.13, 2.107, 20.828], [7.346, 6.004, 22.635], [7.115, 10.208, 19.008], [0.428, 6.231, 20.51], [9.098, 3.153, 24.643], [5.595, 5.963, 24.588], [0.979, 6.958, 18.398], [7.348, 2.007, 24.212], [7.358, 6.306, 20.525], [7.346, 8.725, 22.829], [2.096, 0.708, 24.582], [3.846, 2.003, 24.214], [2.184, 8.94, 19.168], [2.107, 10.168, 20.961], [1.872, 9.743, 17.327], [3.902, 2.49, 18.817], [9.136, 9.684, 17.247], [7.145, 9.074, 15.752], [7.337, 2.444, 19.005], [2.619, 0.829, 13.374], [3.962, 6.53, 16.711], [9.272, 6.228, 14.075], [1.969, 2.165, 20.452], [7.427, 5.012, 18.954], [2.409, 2.598, 15.054], [4.638, 3.565, 13.056], [0.299, 5.981, 15.388], [5.517, 8.907, 19.218], [0.156, 5.594, 17.248], [5.555, 7.452, 20.758], [7.134, 3.035, 12.319], [7.493, 5.263, 16.85], [9.251, 7.354, 20.397], [8.984, 2.457, 13.961], [9.057, 7.876, 14.619], [1.84, 4.4, 17.185], [2.709, 5.356, 12.989]]}, "structure_after_r2SCAN": {"cell_angstrom": [10.5, 10.5, 30.0], "elements": "O O O O O O Si O O O O Si O Si O O O O O O Si Si O O O Si O O Si Si O O Si O O O Si Si O O O Si O Si O Si O O O O O Si Si Si O O Si Si O Si O Si O Si O O O Si O O O Si O Hf Hf O O Hf O Hf Hf O O Hf O O Hf O O O O O Hf Hf Hf O O O O O O Hf O Hf O O O Hf O Hf O Hf Hf Hf O O Hf O O O O O O Hf O O O O O O O O Hf O O O Hf Hf O O Hf Hf O O O O Ba O O Ba Ta O O Ba O O Ta Ta O O Ta O Ba O O O", "tags": "0111001010010010101010111001010000101100101101000110011100100100110111011222112211222222211111112221222212221112211111212111122211211221212221111111111111111111111111", "positions_angstrom": [[5.513, 0.102, 5.666], [8.15, 0.174, 12.101], [0.016, 6.372, 12.448], [6.277, 7.102, 10.406], [1.048, 9.253, 6.43], [4.401, 6.578, 8.554], [4.332, 3.595, 9.782], [0.268, 1.223, 5.625], [5.716, 0.953, 12.694], [9.171, 1.807, 7.611], [7.974, 6.078, 5.497], [5.608, 2.563, 12.164], [6.774, 4.021, 6.475], [9.333, 6.546, 8.238], [4.779, 9.188, 17.146], [2.059, 8.61, 8.743], [9.746, 8.775, 11.305], [5.366, 3.629, 8.557], [9.583, 6.617, 9.848], [2.837, 3.448, 9.116], [5.108, 7.683, 9.472], [8.251, 4.642, 6.275], [4.283, 4.907, 10.771], [7.907, 6.709, 12.376], [5.431, 4.519, 16.879], [6.03, 10.327, 8.68], [4.247, 4.987, 6.512], [6.351, 10.535, 10.239], [10.263, 1.562, 8.763], [2.439, 8.69, 10.293], [8.074, 7.434, 7.684], [4.642, 2.486, 6.258], [9.298, 1.867, 5.991], [9.106, 3.44, 5.553], [0.162, 0.599, 12.322], [2.879, 0.58, 6.165], [6.57, 10.36, 11.831], [1.232, 5.108, 12.516], [4.71, 0.629, 8.139], [7.489, 8.835, 5.57], [1.914, 2.169, 11.22], [4.408, 0.924, 6.549], [1.501, 7.52, 10.905], [1.805, 0.781, 12.073], [7.22, 0.104, 7.626], [4.262, 5.104, 12.384], [5.75, 8.758, 8.443], [9.016, 5.047, 7.664], [2.831, 7.26, 6.609], [9.639, 0.561, 9.893], [2.147, 10.089, 10.994], [1.318, 0.357, 6.545], [1.547, 7.996, 7.336], [1.577, 3.311, 10.155], [0.656, 4.03, 13.502], [1.299, 4.697, 10.948], [7.268, 7.373, 6.25], [4.265, 6.544, 6.932], [6.256, 8.848, 12.395], [5.257, 3.793, 6.944], [1.049, 0.831, 8.082], [6.44, 7.23, 12.01], [5.643, 7.14, 6.29], [7.098, 10.354, 6.014], [4.79, 2.389, 10.752], [4.006, 8.342, 10.468], [0.276, 7.023, 7.618], [9.576, 10.39, 11.368], [5.268, 6.34, 12.745], [0.21, 2.974, 9.375], [8.124, 0.929, 5.353], [10.406, 7.328, 11.047], [3.308, 10.524, 18.914], [-0.264, 2.407, 23.992], [-0.264, 7.662, 23.99], [4.989, 3.56, 24.414], [5.995, 7.013, 15.927], [-0.333, 0.623, 17.043], [8.49, 8.812, 24.415], [8.487, 10.247, 22.886], [-0.3, 1.253, 20.299], [8.484, 6.878, 17.169], [1.481, 8.809, 24.416], [6.736, 7.663, 23.995], [6.736, 1.158, 22.406], [3.236, 1.158, 22.404], [1.486, 4.996, 22.893], [4.987, 8.811, 24.423], [8.487, 6.369, 24.364], [5.077, 5.277, 20.67], [3.355, 5.387, 18.753], [1.612, 5.249, 20.705], [8.194, 9.336, 18.924], [3.248, 6.7, 20.336], [8.47, 3.835, 19.1], [1.444, 7.814, 20.548], [6.74, 3.884, 22.599], [3.236, 6.409, 22.408], [-0.261, 6.4, 22.411], [-0.257, 4.964, 19.017], [-0.262, 3.875, 22.601], [3.236, 7.66, 23.995], [4.983, 1.12, 24.36], [1.485, 10.245, 22.885], [-0.125, 1.658, 15.458], [-0.264, 9.124, 22.592], [1.489, 6.367, 24.365], [4.988, 5.0, 22.889], [4.983, 10.528, 20.76], [3.216, 1.461, 20.284], [6.59, 8.075, 18.778], [4.986, 10.248, 22.891], [8.49, 4.998, 22.892], [6.659, 1.418, 20.324], [8.312, 10.473, 20.693], [8.414, 5.23, 20.754], [1.736, 4.102, 18.927], [4.94, 2.581, 20.504], [1.484, 3.557, 24.422], [3.234, 8.014, 18.742], [3.237, 3.883, 22.604], [8.742, 4.401, 17.036], [-0.613, 2.156, 18.434], [5.045, 4.006, 18.95], [-0.335, 10.07, 19.087], [8.485, 1.117, 24.359], [3.237, 9.131, 22.606], [-0.264, 1.15, 22.407], [7.846, 5.37, 14.79], [8.532, 2.482, 20.605], [6.735, 6.41, 22.411], [6.511, 10.567, 18.79], [-0.157, 6.6, 20.297], [8.487, 3.559, 24.418], [4.984, 6.369, 24.363], [0.446, 7.245, 18.223], [6.737, 2.414, 23.988], [6.782, 6.668, 20.294], [6.736, 9.131, 22.604], [1.485, 1.115, 24.357], [3.235, 2.41, 23.989], [1.613, 9.289, 18.97], [1.521, 10.547, 20.73], [1.316, 10.052, 17.128], [3.327, 2.836, 18.575], [8.52, 10.027, 17.026], [6.549, 9.525, 15.469], [6.74, 2.804, 18.765], [2.603, 0.841, 13.408], [3.469, 6.83, 16.458], [9.0, 6.655, 14.023], [1.377, 2.519, 20.222], [6.862, 5.374, 18.712], [2.236, 2.556, 15.164], [4.615, 3.631, 13.045], [0.005, 6.342, 15.253], [4.929, 9.257, 18.986], [-0.343, 5.872, 17.083], [4.959, 7.84, 20.511], [7.051, 3.151, 12.128], [6.982, 5.637, 16.604], [8.67, 7.723, 20.166], [8.942, 2.776, 13.725], [8.592, 8.291, 14.484], [1.282, 4.642, 17.006], [2.77, 5.552, 12.943]]}, "run_times": ["melt and quench of 2 cells with the learned potential PET-MAD, 64 runs (166 atoms): 1,967 to 9,373 s each on 4 vCPUs (AMD EPYC, Intel Xeon).", "r²SCAN relaxation, 128 runs (166 atoms): 128 to 1,095 s each on 16 vCPUs (AMD EPYC, Intel Xeon).", "HSE06 single point, 4 runs (166 atoms): 546 to 1,048 s each on 16 vCPUs (AMD EPYC, Intel Xeon)."]}